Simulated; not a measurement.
{"formula": "Cu2O(SeO4)", "space_group": "C2/c", "property": "magnetic ground state among collinear orders", "method": {"name": "r²SCAN+U (U = 3 eV on Cu)", "program": "dft", "known_error": "It can choose the wrong order, or give one to a crystal that really has none, and on three antiferromagnets of divalent Cu in our tests, r²SCAN with a U made the strongest coupling 1.3 to 1.9 times the measured one. Its competing phases and elements may have used any of our builds. Put on one zero, their energies agreed within 0.13 meV per atom in nine of ten, but about one magnetic run in fifty ended in another state."}, "notes": ["The moments are spins alone, and a site's is that within a sphere whose radius is about 0.4 of its atom's shortest bond.", "A label such as Cu1 counts that element's sites, in the structure's order.", "In our tests on ten oxides and oxychlorides of divalent Cu, the gap in r²SCAN with a U missed measured ones by 0.4 eV on average, and was from 1.0 too narrow to 0.4 too wide."], "caution": "Some of these results are doubtful; see the notes after them.", "values": {"magnetic_order": "antiferromagnetic", "kind_of_order_is_decided_in_this_method": true, "net_moment_μB_per_formula_unit": 0.0, "site_moments_μB": {"Cu1": [0.69, -0.69], "Cu2": [0.69, -0.69], "O2": [0.06, -0.06]}, "list_of_orders": [{"order": "the ground state's order (spins opposed in none of the Cu1–Cu2 pairs at 2.82 Å, all of the Cu1–Cu1 pairs at 3.45 Å and all of the Cu2–Cu2 pairs at 5.29 Å)", "energy_meV_per_magnetic_atom": -10.0}, {"order": "spins opposed in half of the Cu1–Cu2 pairs at 2.82 Å, none of the Cu1–Cu1 pairs at 3.45 Å and none of the Cu2–Cu2 pairs at 5.29 Å", "energy_meV_per_magnetic_atom": -7.7}, {"order": "spins opposed in half of the Cu1–Cu2 pairs at 2.82 Å, all of the Cu1–Cu1 pairs at 3.45 Å and none of the Cu2–Cu2 pairs at 5.29 Å", "energy_meV_per_magnetic_atom": -7.5}, {"order": "spins opposed in all of the Cu1–Cu2 pairs at 2.82 Å, all of the Cu1–Cu1 pairs at 3.45 Å and all of the Cu2–Cu2 pairs at 5.29 Å", "energy_meV_per_magnetic_atom": -3.8}, {"order": "parallel spins", "energy_meV_per_magnetic_atom": 0}]}, "structure": {"cell": {"a": 7.892, "b": 8.032, "c": 6.898, "beta": 121.83}, "sites": [["Cu", "4a", 0, 0, 0], ["Cu", "4c", 0.25, 0.25, 0], ["Se", "4e", 0, 0.355, 0.25], ["O", "4e", 0, 0.8724, 0.25], ["O", "8f", 0.1021, 0.222, 0.1543], ["O", "8f", 0.1783, 0.4678, 0.4473]], "relaxed_in": "r²SCAN+U (U = 3 eV on Cu)", "starting_structure": "a calculated one from the Alexandria database"}, "ground_state": {"method": "r²SCAN+U", "program": "dft", "energy_above_hull_meV_per_atom": 63}, "notes_on_the_results": {"notes": ["By their coarse meshes of k-points, the list's energies can be several meV off.", "Another structure of this formula, one built by analogy with a form of Cu₂SO₅, in space group C2/m, lies 52 meV per atom below the crystal.", "Spins are parallel out to 2.82 Å, and opposed in all of the Cu1–Cu1 pairs at 3.45 Å and in all of the Cu1–Cu2 pairs at 3.56 Å. The spins form alternating (001) layers, 2.9 Å apart.", "This is the lowest state found from 20 collinear starts. The list's distances and energies, per Cu, are from rougher runs with fewer k-points, on the structure relaxed from parallel spins. With the full k-points, and relaxed only where that promised a gain, this state lies 10.0 meV per Cu below parallel spins. Relaxing this order promised next to no gain, so its structure is the one to which the parallel start relaxed. The list leaves out further states, from −7.5 up.", "The electrons with a U may settle in several states, and this is the lowest that a search found in this cell."]}}